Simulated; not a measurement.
{"material": "amorphous SiO₂/largely crystalline HfO₂ with an oxide layer of 75% Ti and 25% Lu", "family": "dipole layers between amorphous silica and largely crystalline hafnia", "design": {"dopant": "Ti", "codopant": "Lu", "share": 25}, "added_cations_1e14_per_cm2": {"Lu": 1.81, "Ti": 5.44}, "method": "Learned potentials made this structure. NEP89 quenched the two films, and PET-MAD relaxed them, and then, with every mass set to 25 u, melted the middle of the stack at 5000 K, held it at 3200 K for 4.5 ps, cooled it to 1400 K in 9 ps and then to 100 K, and relaxed it. r²SCAN at 500 eV (PAW, Γ point, dipole correction) then relaxed it for up to 12 steps, towards 0.12 eV/Å. Atoms tagged 0 stayed where the potentials put them, and those tagged 2 moved as one body. The undoped stacks' and crystalline oxides' values were calculated beforehand in the DFT code, with the same PAW files. A threshold shift is the vacuum step of a blank, which is the same stack with a layer of HfO₂, less this stack's.", "check_against_measurements": "This method missed its check: for six elements, differences between mean shifts were 0.32 V off, where 0.25 was allowed and predicting no change gives 0.44. That supports a large change's direction, and not its size. The other quantities are unchecked. No measured shift was compared for Lu. Measured with Ti alone, in other stacks: about +0.25 V for 1 nm of its oxide (Maeng et al., Applied Physics Letters 96, 082905, 2010).", "limits": "There is no silicon channel, gate metal or fixed charge, and the layer was put at the interface by hand. The potentials have no explicit long-range electrostatics. PET-MAD's energies favour large dipoles more than r²SCAN's do, so it probably exaggerates differences between layers. The slab's free faces can set its gap. The melt's height is fixed by an assumed volume for each oxide, which the added thickness mostly repeats.", "note": "This is one small glass. Its step scatters from glass to glass by 0.6 to 1.2 V, depending on the layer, so only the mean of many is a prediction. A state's shares are as the DFT code divides it among the atoms, and another division would give other shares.", "zero_of_the_shifts": "The blank only adds HfO₂ to HfO₂, which should shift nothing, yet its vacuum step lies 0.26 ± 0.05 V from that of the stack with no layer, for an unknown cause. So the zero of these shifts is unsure by about that much, and those from the blank were mostly more negative than the measured ones. This layer's mean shift is negative from the blank and positive from the stack with no layer, so the calculation doesn't show which way it moves a threshold.", "threshold_shift_of_all_cells_V": {"mean": -0.099, "standard_error": 0.064, "cells": 126, "mean_from_the_stack_with_no_layer": 0.167}, "r2SCAN": {"vacuum_step_hafnia_less_silica_eV": -2.049, "slab_gap_eV": 2.95, "highest_filled_state_shares": {"O": 0.93, "Si": 0.03, "Hf": 0.0, "Ti": 0.0, "Lu": 0.03}, "lowest_empty_state_shares": {"O": 0.2, "Si": 0.0, "Hf": 0.03, "Ti": 0.77, "Lu": 0.0}, "threshold_shift_V": 0.125, "largest_force_left_eV_per_angstrom": 0.137, "dopants": {"Lu": {"effective_coordination_number": 4.43, "oxygen_bond_angstrom": 2.155, "share_of_its_oxygens_on_Si": 0.78, "share_of_its_oxygens_on_Hf": 0.11}, "Ti": {"effective_coordination_number": 4.33, "oxygen_bond_angstrom": 1.877, "share_of_its_oxygens_on_Si": 0.17, "share_of_its_oxygens_on_Hf": 0.65}}, "Si_O_Si_bridges": 41, "oxygens_on_one_Si": 14, "O_O_bonds": 0}, "structure_from_the_learned_potentials": {"cell_angstrom": [10.5, 10.5, 29.0], "elements": "O O O O O Si O Si O O O O Si O Si O Si O Si O O O O Si O Si Si Si O Si O O O Si O Si Si O Si Si O O Si O O Si O Si O O O O O O O Si Si O O O O Si O O O O O O Si O O Si O O O O Hf O Hf Hf Hf Hf O O O O O O O Hf O O O O O O Hf O Hf Hf O O O O O O Hf O O O O Hf O Hf O O O Hf O Hf O O O O Hf O O O O O Hf Hf Hf O O Hf Hf O O Hf O Hf Hf Hf O Ti Ti O O O O O Lu O O O O Ti Ti O O O Ti Lu O O Ti", "tags": "11101000101010011001111111101001000111111101001000110011101000000100001011211122222121222121112122121111212211212121222222112212221211111211211211111111111111111111111", "positions_angstrom": [[3.439, 1.978, 9.922], [2.481, 7.716, 9.907], [3.827, 6.179, 14.667], [7.817, 4.798, 8.008], [1.05, 9.397, 12.584], [1.522, 1.25, 6.257], [5.402, 3.393, 7.751], [4.64, 0.647, 6.388], [7.962, 1.447, 11.552], [2.52, 8.545, 5.437], [4.181, 4.604, 9.785], [1.077, 5.396, 6.738], [4.321, 0.753, 9.448], [9.558, 6.74, 7.969], [8.636, 4.002, 6.852], [2.887, 8.601, 14.164], [1.68, 6.856, 10.983], [3.071, 0.876, 6.143], [10.462, 2.067, 8.611], [7.452, 10.102, 14.78], [1.524, 5.398, 10.316], [7.501, 6.61, 9.82], [0.93, 4.005, 16.159], [2.03, 9.958, 13.721], [9.462, 1.085, 9.398], [10.19, 8.674, 12.129], [2.565, 7.011, 14.017], [1.106, 8.886, 6.154], [5.536, 5.664, 11.583], [4.436, 5.568, 5.756], [0.708, 10.421, 5.694], [0.73, 3.024, 9.735], [4.964, 9.688, 5.755], [10.241, 6.297, 6.55], [1.336, 2.779, 5.652], [5.255, 6.522, 15.402], [4.835, 4.22, 11.228], [6.415, 7.167, 14.528], [6.339, 1.616, 11.488], [9.374, 0.786, 11.029], [2.134, 2.085, 16.896], [9.433, 4.923, 9.986], [2.011, 4.146, 6.284], [9.221, 9.672, 11.293], [1.316, 8.785, 7.781], [4.153, 4.334, 8.236], [0.214, 4.014, 12.123], [5.995, 3.208, 6.227], [0.04, 7.7, 5.772], [4.352, 5.691, 7.377], [3.717, 3.557, 12.186], [4.946, 7.532, 16.629], [7.597, 3.036, 6.121], [9.241, 5.176, 5.882], [3.195, 10.061, 9.479], [0.307, 4.381, 10.565], [6.886, 6.557, 11.349], [9.753, 3.099, 7.593], [2.377, 6.701, 12.445], [5.626, 4.54, 5.362], [3.855, 8.33, 7.676], [4.02, 8.399, 6.046], [4.667, 7.1, 5.31], [5.421, 1.825, 5.623], [1.115, 1.322, 7.802], [5.619, 0.599, 10.444], [2.792, 3.655, 7.637], [5.012, 0.698, 7.973], [2.661, 8.774, 8.698], [3.067, 4.83, 5.242], [5.73, 1.288, 12.967], [8.626, 5.834, 8.938], [2.236, 5.728, 20.125], [4.294, 0.456, 17.97], [2.244, 2.064, 23.757], [3.81, 3.17, 14.827], [4.048, 9.755, 19.553], [3.874, 7.722, 19.414], [7.494, 8.461, 23.33], [2.242, 5.875, 22.234], [0.494, 8.462, 23.332], [0.494, 3.211, 23.332], [7.494, 6.988, 21.942], [10.144, 3.021, 18.526], [0.493, 9.713, 21.747], [7.206, 3.489, 14.144], [0.494, 1.74, 21.942], [5.745, 7.316, 23.756], [0.494, 4.463, 21.749], [3.003, 3.858, 16.411], [9.242, 9.755, 23.703], [2.245, 3.186, 19.699], [2.375, 9.049, 17.92], [7.512, 6.294, 18.393], [9.243, 2.064, 23.756], [9.324, 0.455, 20.138], [3.994, 8.461, 23.333], [7.493, 1.738, 21.942], [2.586, 0.154, 16.685], [5.743, 5.875, 22.234], [6.327, 2.081, 16.101], [2.248, 0.112, 20.102], [6.076, 8.731, 19.156], [0.579, 5.688, 18.027], [2.243, 7.314, 23.758], [8.868, 8.69, 18.916], [5.743, 0.626, 22.231], [9.244, 7.314, 23.757], [2.832, 0.745, 13.012], [1.277, 6.493, 14.92], [3.992, 4.461, 21.751], [5.792, 1.927, 18.255], [7.493, 9.712, 21.746], [7.441, 8.49, 13.574], [3.992, 9.711, 21.749], [1.367, 10.457, 15.092], [2.241, 9.756, 23.706], [2.243, 0.626, 22.232], [0.494, 6.989, 21.943], [9.244, 0.626, 22.231], [5.743, 2.065, 23.757], [5.743, 4.507, 23.708], [9.361, 8.174, 13.42], [3.43, 5.492, 17.832], [7.493, 3.21, 23.332], [3.994, 1.739, 21.943], [5.73, 3.182, 19.869], [3.993, 6.988, 21.946], [7.491, 4.462, 21.749], [2.24, 4.506, 23.709], [3.904, 4.218, 19.588], [9.244, 5.875, 22.233], [7.573, 10.011, 19.607], [9.583, 7.123, 16.761], [0.555, 7.852, 19.368], [0.452, 9.884, 19.458], [2.21, 7.071, 18.504], [9.243, 4.504, 23.705], [4.298, 3.183, 17.806], [7.339, 4.576, 19.556], [5.744, 9.756, 23.705], [0.645, 4.334, 19.657], [5.579, 7.033, 18.416], [3.994, 3.21, 23.333], [6.622, 8.098, 11.834], [7.229, 3.9, 15.815], [0.022, 5.669, 16.012], [9.166, 1.938, 15.969], [7.378, 0.509, 17.847], [5.853, 5.134, 16.055], [0.458, 0.44, 17.725], [5.749, 0.541, 20.077], [8.86, 4.356, 13.176], [9.267, 5.445, 20.023], [0.173, 7.441, 11.192], [8.012, 5.957, 12.343], [0.17, 1.324, 11.748], [9.394, 6.983, 18.518], [0.179, 2.189, 17.058], [6.099, 3.175, 11.093], [9.002, 4.886, 15.307], [4.061, 0.426, 15.302], [4.274, 1.604, 14.006], [2.11, 2.251, 11.493], [5.607, 5.667, 20.001], [7.344, 3.496, 17.904], [7.685, 0.864, 16.019]]}, "structure_after_r2SCAN": {"cell_angstrom": [10.5, 10.5, 29.0], "elements": "O O O O O Si O Si O O O O Si O Si O Si O Si O O O O Si O Si Si Si O Si O O O Si O Si Si O Si Si O O Si O O Si O Si O O O O O O O Si Si O O O O Si O O O O O O Si O O Si O O O O Hf O Hf Hf Hf Hf O O O O O O O Hf O O O O O O Hf O Hf Hf O O O O O O Hf O O O O Hf O Hf O O O Hf O Hf O O O O Hf O O O O O Hf Hf Hf O O Hf Hf O O Hf O Hf Hf Hf O Ti Ti O O O O O Lu O O O O Ti Ti O O O Ti Lu O O Ti", "tags": "11101000101010011001111111101001000111111101001000110011101000000100001011211122222121222121112122121111212211212121222222112212221211111211211211111111111111111111111", "positions_angstrom": [[3.432, 2.033, 9.842], [2.547, 7.72, 9.901], [4.306, 6.394, 14.622], [7.817, 4.798, 8.008], [1.358, 9.445, 12.609], [1.522, 1.25, 6.257], [5.402, 3.393, 7.751], [4.64, 0.647, 6.388], [8.023, 1.21, 11.404], [2.52, 8.545, 5.437], [4.265, 4.641, 9.792], [1.077, 5.396, 6.738], [4.298, 0.766, 9.429], [9.558, 6.74, 7.969], [8.636, 4.002, 6.852], [3.477, 8.75, 13.802], [1.926, 6.778, 11.007], [3.071, 0.876, 6.143], [10.462, 2.067, 8.611], [7.982, 10.387, 14.514], [1.647, 5.378, 10.242], [7.504, 6.673, 9.751], [1.452, 4.379, 16.063], [2.46, 10.046, 13.632], [9.572, 0.977, 9.39], [10.517, 8.641, 12.311], [3.086, 7.172, 13.846], [1.106, 8.886, 6.154], [5.746, 5.651, 11.577], [4.436, 5.568, 5.756], [0.708, 10.421, 5.694], [0.7, 3.052, 9.715], [4.964, 9.688, 5.755], [10.241, 6.297, 6.55], [1.336, 2.779, 5.652], [5.716, 6.866, 15.333], [5.051, 4.218, 11.154], [6.729, 7.69, 14.436], [6.467, 1.628, 11.354], [9.504, 0.686, 11.017], [2.638, 2.428, 16.682], [9.47, 5.028, 10.06], [2.011, 4.146, 6.284], [9.429, 9.562, 11.467], [1.316, 8.785, 7.781], [4.153, 4.334, 8.236], [0.385, 4.121, 12.093], [5.995, 3.208, 6.227], [0.04, 7.7, 5.772], [4.352, 5.691, 7.377], [4.001, 3.464, 12.155], [5.364, 7.822, 16.593], [7.597, 3.036, 6.121], [9.241, 5.176, 5.882], [3.154, 10.092, 9.463], [0.376, 4.432, 10.516], [6.88, 6.792, 11.262], [9.753, 3.099, 7.593], [2.841, 6.611, 12.34], [5.626, 4.54, 5.362], [3.855, 8.33, 7.676], [4.02, 8.399, 6.046], [4.667, 7.1, 5.31], [5.421, 1.825, 5.623], [1.115, 1.322, 7.802], [5.566, 0.621, 10.46], [2.792, 3.655, 7.637], [5.012, 0.698, 7.973], [2.661, 8.774, 8.698], [3.067, 4.83, 5.242], [6.016, 1.505, 12.907], [8.626, 5.834, 8.938], [2.842, 6.098, 19.988], [4.887, 0.805, 17.796], [2.85, 2.446, 23.612], [4.411, 3.535, 14.741], [4.643, 10.131, 19.398], [4.491, 8.086, 19.306], [8.1, 8.843, 23.184], [2.848, 6.257, 22.089], [1.099, 8.844, 23.187], [1.1, 3.593, 23.187], [8.1, 7.37, 21.796], [10.681, 3.415, 18.414], [1.099, 10.095, 21.602], [7.884, 3.957, 13.958], [1.1, 2.122, 21.797], [6.35, 7.698, 23.611], [1.1, 4.845, 21.604], [3.54, 4.2, 16.285], [9.847, 10.137, 23.558], [2.834, 3.556, 19.543], [2.982, 9.433, 17.873], [8.128, 6.666, 18.269], [9.848, 2.446, 23.61], [9.926, 0.867, 19.999], [4.6, 8.843, 23.188], [8.098, 2.12, 21.796], [3.119, 0.496, 16.573], [6.349, 6.257, 22.089], [6.941, 2.435, 15.911], [2.853, 0.512, 19.976], [6.686, 9.136, 19.027], [1.165, 6.065, 17.92], [2.849, 7.696, 23.613], [9.482, 9.067, 18.897], [6.348, 1.008, 22.086], [9.849, 7.696, 23.612], [3.041, 0.922, 12.913], [1.764, 6.822, 14.764], [4.597, 4.843, 21.606], [6.377, 2.281, 18.056], [8.099, 10.094, 21.601], [7.764, 8.744, 13.221], [4.597, 10.093, 21.603], [1.898, 10.389, 15.094], [2.847, 10.138, 23.561], [2.848, 1.008, 22.087], [1.1, 7.371, 21.798], [9.849, 1.008, 22.086], [6.349, 2.447, 23.611], [6.348, 4.889, 23.563], [9.675, 8.168, 13.593], [3.961, 5.791, 17.706], [8.099, 3.592, 23.187], [4.599, 2.121, 21.798], [6.344, 3.554, 19.684], [4.599, 7.369, 21.8], [8.097, 4.844, 21.604], [2.846, 4.888, 23.564], [4.501, 4.568, 19.431], [9.849, 6.257, 22.088], [8.181, 10.438, 19.443], [10.227, 7.577, 16.703], [1.187, 8.218, 19.246], [1.058, 10.252, 19.346], [2.847, 7.433, 18.377], [9.849, 4.886, 23.56], [4.858, 3.502, 17.649], [7.952, 4.935, 19.39], [6.35, 10.138, 23.56], [1.238, 4.702, 19.519], [6.217, 7.432, 18.328], [4.599, 3.592, 23.188], [6.518, 8.326, 11.675], [7.767, 4.227, 15.681], [0.572, 6.059, 15.971], [9.744, 2.204, 15.813], [7.945, 0.819, 17.629], [6.438, 5.512, 15.91], [1.035, 0.827, 17.634], [6.351, 0.945, 19.914], [9.359, 5.197, 13.187], [9.874, 5.835, 19.904], [0.451, 7.306, 11.481], [8.115, 6.578, 12.308], [0.28, 1.298, 11.709], [10.018, 7.38, 18.447], [0.701, 2.559, 16.937], [6.285, 3.173, 10.868], [9.5, 5.32, 15.366], [4.451, 0.788, 15.107], [4.523, 1.973, 13.774], [2.167, 2.309, 11.452], [6.212, 6.032, 19.853], [7.938, 3.87, 17.73], [8.241, 1.133, 15.77]]}, "run_times": ["melt and quench of 2 cells with the learned potential PET-MAD, 64 runs (167 atoms): 2,076 to 5,847 s each on 4 vCPUs (AMD EPYC, Intel Xeon).", "r²SCAN relaxation, 128 runs (167 atoms): 122 to 1,165 s each on 16 vCPUs (AMD EPYC, Intel Xeon).", "HSE06 single point, 4 runs (167 atoms): 754 to 1,381 s each on 16 vCPUs (Intel Xeon)."]}